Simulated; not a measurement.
{"formula": "Na2SiO3", "space_group": "Cmc2_1", "property": "relaxed structure and ground state", "method": {"name": "revPBE+D3", "program": "dft", "in_general": "The crystal is relaxed with density functional theory in a plane-wave PAW code, using revPBE+D3, with spin. That is revPBE, a GGA functional, with the D3(BJ) correction for dispersion forces. DFT starts from a learned potential's guess (PET-MAD or PET-OMat) where that lies near the starting structure, and from the starting structure too where the guess goes far. A few collinear magnetic orders are tried wherever a moment survives, and the relaxation keeps the starting symmetry unless such an order lowers it. All this is at 0 K, for perfectly ordered crystals, without zero-point energy, spin–orbit coupling or a Hubbard U."}, "values": {"volume_Å3_per_atom": 12.84, "density_g_per_cm3": 2.63, "formation_energy_eV_per_atom": -2.377, "band_gap_eV": 4.25, "least_direct_gap_eV": 4.54, "magnetic_order": "none"}, "structure": {"cell": {"a": 10.517, "b": 6.085, "c": 4.816}, "sites": [["Na", "8b", 0.1654, 0.1606, 0], ["Si", "4a", 0, 0.3416, 0.4628], ["O", "4a", 0, 0.4116, 0.1213], ["O", "8b", 0.1307, 0.2111, 0.5202]], "relaxed_in": "revPBE+D3", "starting_structure": "a measured one from the Crystallography Open Database", "before_relaxation": {"space_group": "Cmc2_1", "cell": {"a": 10.43, "b": 6.02, "c": 4.81}, "sites": [["Na", "8b", 0.166, 0.161, 0], ["Si", "4a", 0, 0.334, 0.437], ["O", "4a", 0, 0.423, 0.105], ["O", "8b", 0.13, 0.214, 0.5]]}}, "measured": ["Measured at an unlisted temperature: a = 10.430 Å, b = 6.020 Å and c = 4.810 Å (Grund and Pizy, Acta Crystallographica 5, 837, 1952; COD 2310858). The relaxed volume is 2.0% larger. In the measured cell, the relaxed fractional coordinates put every atom within 0.08 Å of its measured place."], "notes_on_the_results": {"notes": ["Relaxed Na₂SiO₃: space group Cmc2_1, 12 atoms in the primitive cell, 12.84 Å³ per atom, 2.63 g/cm³", "Neighbours: Na has 5 O at 2.28 to 2.55 Å [distorted NaO₅ trigonal bipyramid]. Si has 4 O (2 at 1.61, 1 at 1.68 and 1 at 1.70 Å) [SiO₄ tetrahedron, angles 102 to 117°]. O1 has 2 Si at 1.68 and 1.70 Å (131° apart) and 2 Na at 2.39 Å. O2 has 1 Si at 1.61 Å and 4 Na at 2.28 to 2.55 Å. The shortest Na–Si distance is 3.03 Å, Si–Si 3.08 Å and Na–Na 3.10 Å.", "Formation energy: −2.377 eV per atom, from bcc Na (space group Im-3m), Si (space group Fd-3m) and O₂ molecules.", "Magnetism: no moments survive from a start with parallel spins.", "Band gap (revPBE+D3): 4.25 eV, indirect, from the zone-boundary point k = (0, 0, 0.5) to Γ. The least direct gap is 4.54 eV, at Γ. Here k is in the reciprocal axes of the conventional cell."]}, "run_times": {"this_calculation": ["revPBE+D3 single point, 2 runs (12 atoms): 10 s (72 k-points, spin-polarised) and 14 s (252 k-points) on 4 vCPUs (Intel Xeon).", "revPBE+D3 relaxation (12 atoms, 72 k-points, 6 steps): 20 s on 4 vCPUs (Intel Xeon).", "revPBE+D3 single point with band energies, 2 runs (12 atoms, 72 k-points): 16 s (bands at 15 k-points) and 29 s (bands at 86 k-points) on 4 vCPUs (Intel Xeon).", "s-dftd3, D3 dispersion energies at several volumes (12 atoms): 1 s on 4 vCPUs (Intel Xeon).", "Together these used 6.0 vCPU-minutes."]}}